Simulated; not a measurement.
{"formula": "ZnInGaO4", "space_group": "R3m", "property": "point defect", "of": {"defect": "interstitial K"}, "method": {"name": "HSE06 supercell at one k-point, with the atoms relaxed from where r²SCAN left them after a search in PBEsol, and corrected for its size, with r²SCAN's changes of energy in a larger supercell of 175 atoms", "program": "VASP 6.6.1, with our DFT code for the band gap and the permittivities, and pydefect 0.10.1 for the correction", "known_error": "This sort of defect wasn't checked systematically, but donors' levels deeper than 0.1 eV were 0.3 eV from measured ones on average, and anion vacancies' 0.5 eV; those tests had no larger supercell and no relaxation in the hybrid. This method failed a later check on impurities of many sorts, though it would have passed without the cases in Ge. It missed 11 of 52 measured levels, and we allowed at most a fifth. With each missed one put at a band edge, it was off by 17% of the gap on average, and a guess of mid-gap by 24%. That leaves out 54 more, which it hadn't settled or hadn't been run for. Of the 33 in hosts other than Ge it missed 2, and was off by 9%, against that guess's 24%."}, "notes": ["Charges from +1 to −1 were calculated, in a supercell of 63 atoms whose images lie 9.9 Å apart. There, at one mean-value k-point, away from Γ, VASP relaxed 21 defect structures with PBEsol, and then, with r²SCAN, the best at each charge that the defect held. A relaxation stops, often at its first step in the second functional, once it is predicted to gain under 4 meV more in the first or 8 meV in the second, and that gain is counted. One that runs out of steps may have up to 50 meV left. The size correction (after Kumagai and Oba) uses a static permittivity of 9.4 to 13.0 by axis.", "Only its likeliest places were calculated, so a lower one may have been missed. Only the nearest neighbours are listed, so longer bonds may be left out.", "The remaining notes are on the crystal's structure and ground state.", "The gap of an oxide of Zn, Cd, In or tetravalent Sn in r²SCAN is often half the real one."], "caution": "Some of these results are doubtful; see the notes after them.", "structure": {"cell": {"a": 3.311, "c": 25.764}, "sites": [["Zn", "3a", 0, 0, 0], ["In", "3a", 0, 0, 0.2157], ["Ga", "3a", 0, 0, 0.4316], ["O", "3a", 0, 0, 0.0977], ["O", "3a", 0, 0, 0.3553], ["O", "3a", 0, 0, 0.5074], ["O", "3a", 0, 0, 0.9235]], "relaxed_in": "r²SCAN", "starting_structure": "a calculated one from the Materials Project"}, "values": {"host_band_gap_eV": 3.03, "stable_charges": [1, 0], "transition_levels": [{"charges": "+1/0", "above_valence_band_eV": 3.0, "below_conduction_band_eV": 0.03, "kind": "shallow donor"}]}, "ground_state": {"method": "r²SCAN", "program": "our DFT code", "energy_above_hull_meV_per_atom": 22, "magnetic_order": "none"}, "notes_on_the_results": {"notes": ["VASP then relaxed the perfect cell and two of the defect's structures in HSE06, on the same lattice. The perfect cell's atoms moved by up to 0.02 Å, which gained 0.02 eV, and the defect's structures were given the same moves beforehand. The valence-band top is the perfect cell's highest level, moved by r²SCAN's step from its k-point to the true top. The gap of 3.03 eV is HSE06's by our DFT code on r²SCAN's structure, plus the 0.02 eV by which relaxing widened it at the cell's k-point.", "With r²SCAN, VASP also relaxed the states that are stable or nearly so in a larger supercell, of 175 atoms whose images lie 12.8 Å apart, and corrected them likewise. That changed their energies by −0.46 eV at +1. HSE06 wasn't run in that cell, and its energies at those charges are given the same changes.", "As the Fermi level rises through the gap, the defect's charge goes from +1 to 0. (+1/0) is shallow: no deeper state of its electron was found, and a hydrogen-like model with a calculated band mass of 0.23 free-electron masses binds it by roughly 0.029 eV. No negative state was found to be stable in the gap.", "Counting from the valence-band top, the study from r²SCAN's energies, in HSE06's gap of 3.01 eV on r²SCAN's structure, has (+1/0) shallow, about 0.029 eV from the conduction-band bottom by a hydrogen-like model.", "At a charge of +1, it has 4 O at 2.29 to 2.75 Å and 2 Zn at 2.52 to 2.59 Å, and one Zn atom has moved 1.7 Å away from it.", "In HSE06 some of the charge is in a band at a charge of 0, so that state is left out.", "The defect's own relaxation in HSE06 gained 0.04 eV at +1.", "These further numbers aren't settled. A state at a charge of 0 isn't counted, since some of the charge is in a band. If it is counted, then by HSE06's own states, at +1 and 0, (+1/0) lies 0.97 eV inside the conduction band. The energy of so spread an electron depends on the cell. At its one k-point, the perfect crystal's lowest empty level lies 0.98 eV above the conduction-band bottom, and the electron gains up to 0.18 eV by exchange with itself.", "A shallow level's depth isn't the hybrid's own, since the model takes its mass and permittivity from the study in r²SCAN. HSE06 often makes so wide a gap too narrow, by a few tenths of an eV or, in the widest, by over 2 eV, so levels may lie further from one edge or both than is given, and one just inside the true gap may be missed.", "The functionals r²SCAN, HSE06 and DD-RSH-CAM agree that this defect can turn positive (a donor level), and that it is stable at a charge of +1 and 0. A level counts here however deep it is, and needn't dope the crystal. The one level that can be compared is (+1/0): r²SCAN, HSE06 and DD-RSH-CAM make it shallow by the same hydrogen-like model, and differ by under 1% of the gap. These results aren't independent: each hybrid starts from r²SCAN's structures and spins and tries no other charge, and r²SCAN takes HSE06's band edges.", "Across a series of dopants between the atoms in this crystal, r²SCAN, HSE06 and DD-RSH-CAM agree on the trend of the levels that all three give as values. Among 9 dopants, 10 pairs of those levels have the same charges and lie at least 5% of the gap apart in some functional, and all three put 10 of these pairs in the same order. That leaves out any level that one of them doesn't settle, on which they may agree less. On whether a dopant can turn positive, negative, both or neither anywhere in the gap, they agree for 8 of the 9 whose stable charges all three give."]}, "run_times": {"this_property": ["Our DFT code, r²SCAN single point (7 atoms, 121 k-points): 4 s on 4 vCPUs (AMD EPYC).", "Our DFT code, HSE06 single point with band energies (7 atoms, 121 k-points, bands at 3 k-points): 31 s on 16 vCPUs (AMD EPYC).", "Our DFT code, r²SCAN single point with band energies (7 atoms, 432 k-points, bands at 4 k-points): 5 s on 4 vCPUs (AMD EPYC).", "Our DFT code, r²SCAN DFPT Γ-point phonons, permittivity and Born charges with their ground state (7 atoms, 256 k-points, further k-points of its own for the field's response): 15 s on 16 vCPUs (AMD EPYC).", "pydefect, finite-size charge corrections, 22 runs: 2 to 3 s each on 4 vCPUs (AMD EPYC), summing to 53 s.", "Its runs, timed or not, include those on the perfect crystal, and the semilocal search for the defect's structures."]}}